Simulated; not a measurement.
{"material": "amorphous SiO₂/largely crystalline HfO₂ with an oxide layer of Ta, at 3.6×10¹⁴ cations/cm²", "family": "thinner and thicker dipole layers between amorphous silica and largely crystalline hafnia", "design": {"dopant": "Ta", "codopant": null, "share": 50, "cations": 4}, "added_cations_1e14_per_cm2": {"Ta": 3.63}, "method": "Learned potentials made this structure. NEP89 quenched the two films, and PET-MAD relaxed them, and then, with every mass set to 25 u, melted the middle of the stack at 5000 K, held it at 3200 K for 4.5 ps, cooled it to 1400 K in 9 ps and then to 100 K, and relaxed it. r²SCAN at 500 eV (PAW, Γ point, dipole correction) then relaxed it for up to 12 steps, towards 0.12 eV/Å. Atoms tagged 0 stayed where the potentials put them, and those tagged 2 moved as one body. The undoped stacks' and crystalline oxides' values were calculated beforehand in the DFT code, with the same PAW files. A threshold shift is the vacuum step of a blank, which is the same stack with a layer of HfO₂, less this stack's. The blank's layer has as many cations as this one. What HSE06 adds to the blank is taken from a blank with eight. No cell was tested for whether bonds still join the silica to the hafnia.", "check_against_measurements": "At this dose the method failed its check. With La, Al and Y, mean shifts from the blank were 0.165 V off, where predicting no shift gives 0.166, though the three came out in the measured order. From the stack with no layer, which wasn't the check's zero, they were 0.05 V off. The measured values were interpolated or scaled from other doses, and the other elements and quantities are unchecked at this one. Measured with Ta alone, in other stacks: about +0.1 V from a cap of unknown dose (Sato et al., VLSI Symposium 2008).", "limits": "There is no silicon channel, gate metal or fixed charge, and the layer was put at the interface by hand. The potentials have no explicit long-range electrostatics. PET-MAD's energies favour large dipoles more than r²SCAN's do, so it probably exaggerates differences between layers. The slab's free faces can set its gap. The melt's height is fixed by an assumed volume for each oxide, which the added thickness mostly repeats.", "note": "This is one small glass. Its step scatters from glass to glass by 0.6 to 1.2 V, depending on the layer, so only the mean of many is a prediction. A state's shares are as the DFT code divides it among the atoms, and another division would give other shares.", "zero_of_the_shifts": "The blank only adds HfO₂ to HfO₂, which should shift nothing, yet its vacuum step lies 0.21 ± 0.05 V from that of the stack with no layer, for an unknown cause. So the zero of these shifts is unsure by about that much, and those from the blank were mostly more negative than the measured ones.", "threshold_shift_of_all_cells_V": {"mean": -0.264, "standard_error": 0.068, "cells": 128, "mean_from_the_stack_with_no_layer": -0.051}, "r2SCAN": {"vacuum_step_hafnia_less_silica_eV": -1.079, "slab_gap_eV": 3.597, "highest_filled_state_shares": {"O": 0.94, "Si": 0.0, "Hf": 0.06, "Ta": 0.0}, "lowest_empty_state_shares": {"O": 0.34, "Si": 0.01, "Hf": 0.04, "Ta": 0.61}, "threshold_shift_V": -0.517, "largest_force_left_eV_per_angstrom": 0.068, "dopants": {"Ta": {"effective_coordination_number": 4.92, "oxygen_bond_angstrom": 1.919, "share_of_its_oxygens_on_Si": 0.53, "share_of_its_oxygens_on_Hf": 0.41}}, "Si_O_Si_bridges": 41, "oxygens_on_one_Si": 14, "O_O_bonds": 0}, "structure_from_the_learned_potentials": {"cell_angstrom": [10.5, 10.5, 28.0], "elements": "O O Si O O O O O O Si Si O Si Si Si O O O Si O O O Si O O O Si Si O O Si O O O Si O Si O O Si O O O O O Si O Si O Si Si O O Si Si Si O O O O O Si O O O O Si Si O O O O Hf O O Hf Hf O O Hf O O O Hf O O O O O O O O O Hf O O O Hf Hf O O Hf O Hf O O Hf O Hf O Hf O O O Hf O Hf Hf O O O O O Hf Hf O Hf Hf Hf Hf O O O O O O Hf O O O O Hf O O Ta O Ta O Ta O O O O O O Ta O O", "tags": "01111011100000101111101111100001011011100010001001100011011011101101010121122121111122211211222211222111122221212111122222112112111111221122222211111111111111", "positions_angstrom": [[4.499, 5.243, 7.997], [2.064, 2.794, 9.651], [8.495, 5.227, 12.97], [3.292, 8.506, 15.016], [2.6, 8.728, 11.722], [5.368, 9.921, 7.826], [6.617, 2.304, 14.603], [9.097, 10.285, 10.076], [10.436, 8.334, 11.299], [0.792, 3.009, 8.647], [7.914, 2.068, 6.373], [8.447, 5.785, 8.506], [2.76, 0.124, 5.632], [0.438, 2.083, 5.862], [7.859, 6.253, 9.977], [2.792, 8.955, 5.219], [1.601, 6.393, 11.751], [8.11, 7.86, 10.03], [1.244, 7.95, 12.148], [8.51, 5.728, 11.395], [1.045, 8.282, 13.725], [0.823, 3.657, 5.478], [3.846, 8.74, 10.718], [6.082, 1.025, 9.813], [8.171, 9.108, 12.351], [9.92, 5.142, 13.757], [2.199, 1.654, 10.809], [3.788, 9.513, 8.02], [1.086, 4.467, 7.928], [6.609, 2.054, 5.368], [2.963, 7.455, 6.05], [4.342, 7.407, 9.951], [4.731, 3.863, 5.742], [4.934, 4.918, 14.679], [4.732, 5.872, 9.524], [4.02, 1.155, 5.214], [3.002, 5.591, 11.902], [8.452, 0.431, 14.165], [5.085, 9.548, 11.389], [8.201, 5.135, 7.049], [9.337, 1.757, 5.62], [6.716, 5.608, 6.48], [0.971, 0.625, 10.507], [8.079, 3.522, 7.077], [2.84, 0.066, 7.252], [6.01, 0.874, 8.242], [6.3, 5.768, 9.923], [5.057, 2.26, 5.9], [9.622, 5.495, 6.279], [9.91, 1.158, 10.467], [5.228, 0.644, 11.124], [3.342, 8.028, 7.527], [1.396, 0.926, 5.172], [5.08, 5.308, 6.467], [1.692, 9.089, 15.015], [2.579, 2.86, 13.445], [7.493, 1.018, 7.563], [1.789, 2.085, 12.303], [1.634, 0.193, 14.894], [1.676, 6.366, 6.067], [3.75, 5.076, 10.56], [7.987, 9.392, 13.944], [9.973, 2.535, 9.537], [4.261, 6.503, 5.669], [3.327, 9.694, 9.53], [7.929, 3.72, 12.886], [0.707, 5.04, 6.416], [8.955, 8.907, 10.943], [0.707, 1.94, 7.444], [3.773, 1.318, 10.996], [5.08, 1.998, 7.513], [6.197, 1.237, 12.258], [9.059, 4.708, 21.289], [1.914, 4.59, 19.182], [4.11, 8.853, 17.725], [3.808, 2.121, 22.394], [7.308, 2.122, 22.396], [8.683, 10.004, 19.068], [5.557, 6.07, 22.769], [3.866, 7.161, 18.79], [2.055, 9.991, 19.225], [5.744, 10.03, 19.259], [6.45, 9.113, 14.435], [0.432, 9.17, 18.253], [0.304, 8.844, 21.013], [9.06, 3.265, 22.818], [3.807, 8.843, 21.01], [3.964, 2.295, 14.026], [7.677, 5.99, 17.013], [3.812, 6.122, 20.811], [5.798, 7.306, 19.146], [3.815, 5.626, 17.63], [7.302, 8.842, 21.011], [9.052, 9.956, 21.296], [7.306, 6.123, 20.811], [9.053, 0.822, 22.768], [0.941, 8.736, 16.413], [0.371, 6.004, 18.627], [5.555, 9.96, 21.299], [7.312, 3.593, 21.002], [2.057, 3.263, 22.812], [0.116, 2.398, 18.621], [2.261, 5.85, 15.143], [7.38, 4.391, 18.284], [8.451, 2.474, 18.429], [0.308, 6.124, 20.809], [5.56, 4.71, 21.287], [5.556, 0.825, 22.775], [0.304, 7.367, 22.399], [1.718, 7.498, 18.747], [3.806, 7.368, 22.399], [5.121, 2.011, 18.744], [9.052, 8.511, 22.823], [6.296, 3.586, 16.842], [0.598, 4.758, 15.306], [9.259, 4.748, 19.162], [7.517, 8.191, 18.86], [0.306, 2.12, 22.393], [2.055, 6.068, 22.765], [3.81, 3.592, 21.001], [2.056, 0.821, 22.766], [0.304, 0.873, 20.81], [5.627, 4.531, 19.228], [6.957, 1.041, 18.536], [7.302, 7.367, 22.4], [0.496, 3.262, 16.919], [1.957, 1.62, 16.292], [2.055, 9.955, 21.294], [5.187, 9.492, 16.113], [3.787, 3.74, 18.441], [3.648, 0.493, 16.593], [9.515, 7.62, 18.679], [2.379, 2.055, 18.482], [10.473, 5.869, 16.724], [3.813, 0.873, 20.812], [2.055, 8.51, 22.822], [3.82, 0.356, 18.624], [2.758, 4.347, 12.857], [7.303, 0.873, 20.812], [0.308, 3.593, 20.999], [5.553, 8.514, 22.828], [2.059, 4.707, 21.287], [9.056, 6.07, 22.767], [5.558, 3.267, 22.814], [7.726, 1.856, 13.103], [5.377, 7.238, 15.706], [7.334, 7.165, 15.584], [8.751, 8.293, 14.898], [5.174, 3.221, 15.353], [3.955, 6.613, 12.806], [9.168, 1.61, 11.83], [7.019, 8.584, 16.992], [0.361, 0.731, 17.572], [1.541, 2.964, 14.699], [3.581, 3.123, 16.507], [3.877, 6.566, 14.689], [6.302, 0.503, 16.776], [7.512, 6.097, 13.972]]}, "structure_after_r2SCAN": {"cell_angstrom": [10.5, 10.5, 28.0], "elements": "O O Si O O O O O O Si Si O Si Si Si O O O Si O O O Si O O O Si Si O O Si O O O Si O Si O O Si O O O O O Si O Si O Si Si O O Si Si Si O O O O O Si O O O O Si Si O O O O Hf O O Hf Hf O O Hf O O O Hf O O O O O O O O O Hf O O O Hf Hf O O Hf O Hf O O Hf O Hf O Hf O O O Hf O Hf Hf O O O O O Hf Hf O Hf Hf Hf Hf O O O O O O Hf O O O O Hf O O Ta O Ta O Ta O O O O O O Ta O O", "tags": "01111011100000101111101111100001011011100010001001100011011011101101010121122121111122211211222211222111122221212111122222112112111111221122222211111111111111", "positions_angstrom": [[4.499, 5.243, 7.997], [2.074, 2.788, 9.636], [8.512, 5.202, 12.938], [3.282, 8.483, 14.978], [2.616, 8.713, 11.717], [5.368, 9.921, 7.826], [6.659, 2.319, 14.574], [9.123, 10.268, 10.028], [10.465, 8.312, 11.243], [0.792, 3.009, 8.647], [7.914, 2.068, 6.373], [8.447, 5.785, 8.506], [2.76, 0.124, 5.632], [0.438, 2.083, 5.862], [7.861, 6.256, 9.971], [2.792, 8.955, 5.219], [1.617, 6.375, 11.739], [8.105, 7.862, 10.021], [1.255, 7.933, 12.123], [8.528, 5.728, 11.375], [1.028, 8.274, 13.695], [0.823, 3.657, 5.478], [3.856, 8.734, 10.708], [6.091, 1.027, 9.811], [8.234, 9.116, 12.33], [9.942, 5.102, 13.706], [2.214, 1.642, 10.788], [3.788, 9.513, 8.02], [1.086, 4.467, 7.928], [6.609, 2.054, 5.368], [2.963, 7.455, 6.05], [4.349, 7.406, 9.933], [4.731, 3.863, 5.742], [4.945, 4.885, 14.669], [4.741, 5.868, 9.522], [4.02, 1.155, 5.214], [3.019, 5.575, 11.899], [8.481, 0.426, 14.174], [5.093, 9.543, 11.377], [8.201, 5.135, 7.049], [9.337, 1.757, 5.62], [6.716, 5.608, 6.48], [0.993, 0.61, 10.469], [8.079, 3.522, 7.077], [2.84, 0.066, 7.252], [6.01, 0.874, 8.242], [6.306, 5.769, 9.92], [5.057, 2.26, 5.9], [9.622, 5.495, 6.279], [9.932, 1.136, 10.444], [5.241, 0.639, 11.123], [3.342, 8.028, 7.527], [1.396, 0.926, 5.172], [5.08, 5.308, 6.467], [1.69, 9.078, 14.982], [2.584, 2.832, 13.42], [7.493, 1.018, 7.563], [1.788, 2.056, 12.282], [1.634, 0.181, 14.849], [1.676, 6.366, 6.067], [3.771, 5.069, 10.556], [8.039, 9.389, 13.922], [9.981, 2.531, 9.538], [4.261, 6.503, 5.669], [3.328, 9.695, 9.528], [7.94, 3.7, 12.814], [0.707, 5.04, 6.416], [8.985, 8.9, 10.909], [0.707, 1.94, 7.444], [3.791, 1.32, 10.984], [5.08, 1.998, 7.513], [6.217, 1.206, 12.263], [9.077, 4.695, 21.228], [1.896, 4.561, 19.114], [4.154, 8.85, 17.673], [3.826, 2.109, 22.334], [7.326, 2.11, 22.336], [8.702, 10.005, 19.007], [5.575, 6.058, 22.709], [3.876, 7.171, 18.75], [2.081, 9.981, 19.168], [5.796, 10.005, 19.199], [6.499, 9.074, 14.385], [0.433, 9.208, 18.223], [0.322, 8.832, 20.952], [9.078, 3.253, 22.758], [3.825, 8.831, 20.95], [3.975, 2.266, 13.992], [7.669, 6.012, 17.012], [3.83, 6.11, 20.75], [5.81, 7.278, 19.107], [3.83, 5.637, 17.585], [7.32, 8.83, 20.951], [9.07, 9.944, 21.236], [7.324, 6.111, 20.75], [9.071, 0.81, 22.708], [0.95, 8.743, 16.391], [0.37, 6.028, 18.562], [5.573, 9.948, 21.239], [7.33, 3.581, 20.942], [2.075, 3.251, 22.752], [0.137, 2.47, 18.607], [2.264, 5.816, 15.103], [7.388, 4.397, 18.245], [8.464, 2.462, 18.376], [0.326, 6.112, 20.749], [5.578, 4.698, 21.227], [5.574, 0.813, 22.715], [0.322, 7.354, 22.339], [1.73, 7.493, 18.7], [3.824, 7.356, 22.338], [5.141, 1.991, 18.689], [9.07, 8.499, 22.763], [6.31, 3.581, 16.815], [0.598, 4.739, 15.277], [9.305, 4.699, 19.101], [7.508, 8.193, 18.808], [0.324, 2.108, 22.332], [2.073, 6.056, 22.705], [3.828, 3.58, 20.94], [2.074, 0.809, 22.706], [0.322, 0.861, 20.749], [5.635, 4.522, 19.178], [6.984, 1.03, 18.457], [7.32, 7.355, 22.34], [0.511, 3.279, 16.881], [1.942, 1.597, 16.266], [2.073, 9.943, 21.234], [5.19, 9.478, 16.051], [3.806, 3.732, 18.392], [3.637, 0.483, 16.545], [9.523, 7.619, 18.639], [2.408, 2.049, 18.444], [10.451, 5.873, 16.655], [3.832, 0.861, 20.751], [2.074, 8.498, 22.761], [3.842, 0.354, 18.565], [2.776, 4.311, 12.823], [7.321, 0.861, 20.752], [0.326, 3.581, 20.938], [5.571, 8.502, 22.768], [2.078, 4.695, 21.227], [9.074, 6.058, 22.707], [5.576, 3.255, 22.753], [7.754, 1.84, 13.086], [5.4, 7.242, 15.658], [7.359, 7.168, 15.546], [8.79, 8.285, 14.874], [5.18, 3.185, 15.33], [3.973, 6.587, 12.807], [9.197, 1.556, 11.816], [7.031, 8.596, 16.94], [0.375, 0.764, 17.564], [1.549, 2.942, 14.67], [3.585, 3.114, 16.471], [3.888, 6.542, 14.688], [6.279, 0.507, 16.705], [7.542, 6.067, 13.953]]}, "run_times": ["melt and quench of 2 cells with the learned potential PET-MAD, 64 runs (158 atoms): 1,997 to 5,531 s each on 4 vCPUs (AMD EPYC, Intel Xeon).", "r²SCAN relaxation, 128 runs (158 atoms): 118 to 1,079 s each on 16 vCPUs (AMD EPYC, Intel Xeon).", "HSE06 single point, 4 runs (158 atoms): 459 to 984 s each on 16 vCPUs (AMD EPYC, Intel Xeon)."]}